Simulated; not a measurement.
{"formula": "ScBO3", "space_group": "R-3c", "property": "orbital make-up of the electronic states", "method": {"name": "r²SCAN, with Löwdin's projections of the states", "program": "our DFT code", "known_error": "In our tests on 61 crystals, our DFT code and VASP agreed within 0.05 eV on a centre and 1 point on a share nine times in ten, but another choice of orbitals often changes a share by 10 to 60% of itself, and typically moves a centre by 0.1 eV, or by 0.3 for an early metal's d and 0.7 for a metal's p."}, "notes": ["Our DFT code projects the states on free atoms' orbitals, made orthogonal by Löwdin's method, and our own script averages over energy, so counts and shares are approximate.", "A shell's centre is the mean energy of the middle 80% of its filled states, over all its element's atoms, and its marks are the means around their 10% and 90% points. Its count includes its share of the bonds, so a formally empty shell has one too.", "What a shell has below the lowest energy that is counted, as in the 2s bands of N, O and F, is left out, so its count can be short.", "Energies are from the valence-band top, and states are counted down to −12 eV. A shell may have gaps between its marks, so its centre is a mean and needn't be a level. Weight in a distant band can pull a mark far out, and the centre too.", "The shares of the highest filled and the lowest empty state are means over any states that are degenerate with them. Those within 0.3 eV can differ, since a flatter band nearby can outweigh that state.", "The rest of the states lies in shells that aren't named, such as most elements' outer s, or in no orbital, as between the atoms. Most metals' empty p shells aren't projected on, so their neighbours' counts and shares take in part of that weight.", "The d shell of Sc is wide enough to take in part of the neighbours' states, so its weight in the filled states can be too high.", "The remaining notes are on the crystal's structure and ground state.", "The gap in r²SCAN is typically 20 to 30% too narrow, by our tests."], "structure": {"cell": {"a": 4.763, "c": 15.301}, "sites": [["Sc", "6b", 0, 0, 0], ["B", "6a", 0, 0, 0.25], ["O", "18e", 0.2893, 0, 0.25]], "relaxed_in": "r²SCAN", "starting_structure": "a measured one from the Crystallography Open Database"}, "values": {"filled_shells": {"Sc 3d": {"electrons_per_atom": 1.1, "centre_eV": -2.93, "lower_mark_eV": -5.4, "upper_mark_eV": -0.8}, "B 2p": {"electrons_per_atom": 1.0, "centre_eV": -4.31, "lower_mark_eV": -5.1, "upper_mark_eV": -2.8}, "O 2p": {"electrons_per_atom": 5.0, "centre_eV": -2.56, "lower_mark_eV": -5.3, "upper_mark_eV": -0.4}}, "shares_within_0.3_eV_of_the_valence_band_top_percent": {"O 2p": 95, "Sc 3d": 3, "B 2p": 1, "the rest": 1}, "shares_within_0.3_eV_of_the_conduction_band_bottom_percent": {"Sc 3d": 95, "O 2p": 2, "B 2p": 1, "the rest": 2}, "shares_of_the_highest_filled_state_percent": {"O 2p": 98, "the rest": 1}, "shares_of_the_lowest_empty_state_percent": {"Sc 3d": 96, "B 2p": 1, "O 2p": 1, "the rest": 2}}, "ground_state": {"method": "r²SCAN", "program": "our DFT code", "energy_above_hull_meV_per_atom": 0, "magnetic_order": "none"}, "run_times": {"this_property": ["Our DFT code, r²SCAN single point with density of states (10 atoms, 7×7×7 k-mesh, 14×14×14 k-mesh for the density of states): 6 s on 16 vCPUs (AMD EPYC)."]}}